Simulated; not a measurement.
{"formula": "C14H7Cl2FN2O3", "space_group": "P-1", "property": "Bader charges", "method": {"name": "r²SCAN+rVV10, with Bader's analysis of the density", "program": "our DFT code", "known_error": "In our tests on over 100 crystals, our DFT code's and VASP's mean charges of an element differed by 0.01 e in the median, and by about 0.3 e at most, in perchlorates, where our DFT code's match a calculation with all the electrons."}, "notes": ["Sites are numbered by element in the order of the structure's list, and are given only where an element's atoms differ by 0.05 e or more.", "A Bader charge is not an oxidation state: in a salt it's usually smaller, and in an alloy it also counts how the atoms share the space.", "Our own script averages the atoms' charges, and gives any maximum of the density on a bond between two like atoms of a non-metal or metalloid to those atoms.", "The remaining notes are on the crystal's structure and ground state.", "In a crystal of molecules, the gap in r²SCAN+rVV10 was typically 35 to 45% narrower than by G₀W₀ in our tests."], "caution": "The crystal's structure or ground state is in some doubt; see the notes after the results.", "values": {"mean_charges_e": {"C": 0.46, "H": 0.11, "O": -1.17, "N": -1.28, "Cl": -0.21, "F": -0.69}, "charges_of_unlike_sites_e": {"C1": 0.47, "C2": 0.03, "C3": 1.02, "C4": 0.05, "C5": 0.4, "C6": 0.02, "C7": 0.78, "C8": 0.63, "C9": 0.43, "C10": 0.06, "C11": 0.55, "C12": 0.02, "C13": 1.48, "C14": 0.45, "H1": 0.12, "H2": 0.08, "H3": 0.12, "H4": 0.11, "H5": 0.15, "H6": 0.1, "H7": 0.1, "O1": -1.16, "O2": -1.13, "O3": -1.21}, "mean_basin_volumes_Å3": {"C": 9.0, "H": 5.6, "O": 16.3, "N": 13.9, "Cl": 30.8, "F": 13.9}}, "structure": {"cell": {"a": 8.467, "b": 9.208, "c": 9.7, "alpha": 65.64, "beta": 76.98, "gamma": 70.14}, "sites": [["C", "2i", -0.0015, 0.4234, 0.3786], ["C", "2i", 0.0528, 0.7151, 0.5162], ["C", "2i", 0.0736, 0.1429, 0.5733], ["C", "2i", 0.1006, 0.4447, 0.7268], ["C", "2i", 0.2192, 0.7147, 0.518], ["C", "2i", 0.2586, 0.4533, 0.7343], ["C", "2i", 0.2491, 0.0361, 0.1395], ["C", "2i", 0.2342, 0.9528, 0.9517], ["C", "2i", 0.2774, 0.8746, 0.2483], ["C", "2i", 0.2607, 0.7891, 0.0517], ["C", "2i", 0.3145, 0.5892, 0.6341], ["C", "2i", 0.2841, 0.7492, 0.2012], ["C", "2i", 0.437, 0.8548, 0.4373], ["C", "2i", 0.4615, 0.7705, 0.604], ["H", "2i", 0.0546, 0.3408, 0.8064], ["H", "2i", 0.1967, 0.1649, 0.5632], ["H", "2i", 0.2161, 0.9872, 0.8343], ["H", "2i", 0.3379, 0.3548, 0.8196], ["H", "2i", 0.3087, 0.6221, 0.2802], ["H", "2i", 0.3588, 0.8282, 0.6725], ["H", "2i", 0.4182, 0.2278, 0.3766], ["O", "2i", 0.0526, 0.0067, 0.6517], ["O", "2i", 0.4661, 0.6, 0.6479], ["O", "2i", 0.4693, 0.071, 0.6592], ["N", "2i", 0.2299, 0.0725, -0.0032], ["N", "2i", 0.2988, 0.831, 0.4034], ["Cl", "2i", 0.2315, 0.2031, 0.1861], ["Cl", "2i", 0.2657, 0.6364, -0.0103], ["F", "2i", 0.1575, 0.4256, 0.3777]], "relaxed_in": "r²SCAN+rVV10", "starting_structure": "a measured one from the Crystallography Open Database"}, "ground_state": {"method": "r²SCAN+rVV10", "program": "our DFT code", "energy_above_hull_meV_per_atom": 345, "magnetic_order": "none"}, "notes_on_the_results": {"notes": ["The remaining notes are on the crystal's structure and ground state.", "The crystal's relaxation moved far from the starting structure.", "Its volume ends 6% smaller than in the measured structure from which it began. The calculation leaves out thermal and zero-point expansion."]}, "run_times": {"this_property": ["Our DFT code, r²SCAN+rVV10 single point with Bader charges (58 atoms, 64 k-points): 52 s on 16 vCPUs (AMD EPYC)."]}}